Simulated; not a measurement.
{"formula": "SiC", "space_group": "F-43m", "property": "the optical frequencies, with the atoms that move in each", "method": {"name": "lattice dynamics at Γ, starting from the crystal as relaxed in vdW-DF3-opt2", "program": "VASP 6.6.1", "run_in": "vdW-DF3-opt2", "as_run": ["VASP calculated the vibrations at Γ from displacements in vdW-DF3-opt2, for the relaxed crystal."], "in_general": "The harmonic frequencies at the zone centre of the primitive cell are calculated in the ground state's own method and magnetic order, for a metal or an insulator. They leave out the longitudinal shift, anharmonicity and the rest of the zone, so they can't show that a crystal is stable. Against 15 or more crystals' measurements, r²SCAN's and HSE06's highest frequency was typically 2 or 3% off, more if soft. Our DFT code gives the force constants, or VASP the forces on displaced atoms, from which our own scripts take them. The scripts impose the crystal's symmetry and the acoustic sum rule, and find the modes."}, "notes": ["VASP calculated the vibrations at Γ from displacements in vdW-DF3-opt2, for the relaxed crystal."], "values": {"lowest_optical_vibration_at_Γ_in_cm⁻¹": 781, "highest_vibration_at_Γ_without_the_longitudinal_shift_in_cm⁻¹": 781}, "structure": {"cell": {"a": 4.369}, "sites": [["Si", "4a", 0, 0, 0], ["C", "4c", 0.25, 0.25, 0.25]], "relaxed_in": "vdW-DF3-opt2", "starting_structure": "a measured one from the Crystallography Open Database"}, "notes_on_the_results": {"notes": ["Optical vibrations at Γ in cm⁻¹: 781 (×3). Its kinetic energy is 70% C and 30% Si. In a polar crystal these are the transverse frequencies.", "Each element's frequency in cm⁻¹, if one of its atoms moved in every primitive cell, all in step, with the other atoms held, as a root mean square over sites and directions: Si 427 and C 654. That leaves out the forces between an atom and its own copies, the nearest 3.1 Å away, so an atom that moved alone could be far faster. The root mean square of all the frequencies at Γ, with the three acoustic ones as zero, is 552 cm⁻¹."]}, "run_times": {"this_calculation": ["VASP, vdW-DF3-opt2 forces in one displaced cell for Γ phonons, 2 runs (2 atoms, 432 k-points): 14 to 15 s each on 16 vCPUs (AMD EPYC)."]}}